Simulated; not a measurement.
{"formula": "KHSi2O5", "space_group": "Pnma", "property": "lattice thermal conductivity", "of": {"temperature_K": 300}, "method": {"name": "harmonic phonons by finite displacements in r²SCAN", "program": "Our DFT code for the forces and phonopy 4.13 for the interpolation, with our own scripts for the force constants and sums", "known_error": "In our tests of r²SCAN, 11 of 136 crystals with a measured structure had an imaginary mode, and in 7 crystals whose lowest mode was at 20i to 73i cm⁻¹, VASP's lay within 9 cm⁻¹ of it."}, "notes": ["The remaining notes are on the crystal's structure and ground state.", "The gap in r²SCAN is typically 20 to 30% too narrow, by our tests."], "caution": "Some of these results are doubtful; see the notes after them.", "values": {"conductivity_W_per_m_K": null}, "structure": {"cell": {"a": 12.471, "b": 8.16, "c": 4.738}, "sites": [["K", "4c", 0.0395, 0.25, 0.465], ["H", "4a", 0, 0, 0], ["Si", "8d", 0.1867, 0.5621, 0.9779], ["O", "4c", 0.3146, 0.25, 0.5967], ["O", "8d", 0.0753, 0.5077, 0.8419], ["O", "8d", 0.2152, 0.0522, 0.2505]], "relaxed_in": "r²SCAN", "starting_structure": "a calculated one from the Materials Project"}, "ground_state": {"method": "r²SCAN", "program": "our DFT code", "energy_above_hull_meV_per_atom": 0, "magnetic_order": "none"}, "notes_on_the_results": {"notes": ["No conductivity was calculated, since the Boltzmann equation needs every phonon to be real.", "There are imaginary modes at 8 of the 8 wavevectors that were calculated. The lowest calculated mode is 583i cm⁻¹ at Γ. It has 72% of its kinetic energy on H and 18% on Si. H moves furthest. So the crystal would distort at 0 K, unless zero-point motion prevents it. Heat can make such a structure stable, which harmonic phonons can't show."]}, "run_times": {"this_property": ["Our DFT code, r²SCAN single point (36 atoms, 32 k-points): 30 s on 4 vCPUs (AMD EPYC).", "Our DFT code, r²SCAN single point, 134 runs: from 9 s (36 atoms, 32 k-points) to 36 s (72 atoms, 16 k-points) on 16 vCPUs (AMD EPYC), summing to 43 min.", "Our DFT code, r²SCAN DFPT permittivity and Born charges with their ground state (36 atoms, 24 k-points, further k-points of its own for the field's response): 24 s on 16 vCPUs (AMD EPYC).", "phonopy, phonon spectrum and thermal properties from given force constants (36 atoms): 7 s on 4 vCPUs (AMD EPYC).", "phonopy, phonon density of states from given force constants (36 atoms): 3 s on 4 vCPUs (AMD EPYC).", "Together these used 12 vCPU-hours."]}}